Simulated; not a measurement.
{"formula": "Cs2CuNbSe4", "space_group": "Fddd", "property": "relaxed structure and ground state", "method": {"name": "r²SCAN", "program": "dft", "in_general": "The crystal is relaxed with density functional theory in a plane-wave PAW code, using r²SCAN, a meta-GGA functional, with spin. DFT starts from a learned potential's guess (PET-MAD or PET-OMat) where that lies near the starting structure, and from the starting structure too where the guess goes far. A few collinear magnetic orders are tried wherever a moment survives, and the relaxation keeps the starting symmetry unless such an order lowers it. All this is at 0 K, for perfectly ordered crystals, without zero-point energy, spin–orbit coupling, a Hubbard U or long-range dispersion forces."}, "values": {"volume_Å3_per_atom": 34.46, "density_g_per_cm3": 4.45, "formation_energy_eV_per_atom": -1.177, "cohesive_energy_eV_per_atom": 3.9, "band_gap_eV": 1.89, "least_direct_gap_eV": 2.23, "magnetic_order": "none"}, "structure": {"origin_choice": 2, "cell": {"a": 5.794, "b": 14.748, "c": 25.808}, "sites": [["Cs", "16g", 0.125, 0.125, 0.4468], ["Cu", "8a", 0.125, 0.125, 0.125], ["Nb", "8b", 0.125, 0.125, 0.625], ["Se", "32h", 0.1211, 0.2813, 0.9283]], "relaxed_in": "r²SCAN", "starting_structure": "a measured one from the Crystallography Open Database", "before_relaxation": {"space_group": "Fddd", "origin_choice": 2, "cell": {"a": 5.804, "b": 14.486, "c": 25.418}, "sites": [["Cs", "16g", 0.125, 0.125, 0.4469], ["Cu", "8a", 0.125, 0.125, 0.125], ["Nb", "8b", 0.125, 0.125, 0.625], ["Se", "32h", 0.1181, 0.2796, 0.9292]]}}, "measured": ["Measured at 293 K: a = 5.804 Å, b = 14.486 Å and c = 25.418 Å (Rumpf et al., European Journal of Solid State and Inorganic Chemistry 34, 1187, 1997; COD 4030903). The relaxed volume is 3.2% larger. In the measured cell, the relaxed fractional coordinates put every atom within 0.04 Å of its measured place."], "notes_on_the_results": {"notes": ["Relaxed Cs₂CuNbSe₄: space group Fddd, 16 atoms in the primitive cell, 34.46 Å³ per atom, 4.45 g/cm³", "Neighbours: Cs has 8 Se at 3.71 to 3.97 Å. Cu has 4 Se at 2.44 Å and 2 Nb at 2.90 Å [CuSe₄ tetrahedron]. Nb has 4 Se at 2.42 Å and 2 Cu at 2.90 Å [NbSe₄ tetrahedron]. Se has 1 Nb at 2.42 Å, 1 Cu at 2.44 Å (Nb–Se–Cu 73°) and 4 Cs at 3.71 to 3.97 Å.", "Formation energy: −1.177 eV per atom, from bcc Cs (space group Im-3m), fcc Cu (space group Fm-3m), bcc Nb (space group Im-3m) and trigonal Se (space group P3_121).", "Magnetism: no moments survive from a start with parallel spins.", "Band gap (r²SCAN): 1.89 eV, indirect, from a point near k = (0.55, 0.02, 0.05) to Γ. The least direct gap is 2.23 eV, at a point near k = (0.49, 0.02, 0.05). Here k is in the reciprocal axes of the conventional cell."]}, "run_times": {"this_calculation": ["r²SCAN single point, 2 runs (16 atoms): 19 s (20 k-points, spin-polarised) and 25 s (80 k-points) on 4 vCPUs (AMD EPYC).", "r²SCAN relaxation (16 atoms, 20 k-points, 5 steps): 24 s on 4 vCPUs (AMD EPYC).", "r²SCAN single point with band energies, 3 runs (16 atoms, 20 k-points): from 9 s (bands at 30 k-points) to 15 s (bands at 41 k-points) on 16 vCPUs (AMD EPYC), summing to 38 s.", "r²SCAN single point with band energies (16 atoms, 20 k-points, bands at 15 k-points): 18 s on 4 vCPUs (AMD EPYC).", "Together these used 16 vCPU-minutes."]}}